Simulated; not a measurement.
{"formula": "YRu2RhB", "space_group": "P4/mmm", "property": "Mössbauer parameters", "of": {"nucleus": "99Ru"}, "method": {"name": "r²SCAN", "program": "dft", "known_error": "In our tests its isomer shifts missed 11 measured ones by 0.06 mm/s on average, of a range of 1.9."}, "notes": ["The parameters are for atoms at rest. Velocities are for the γ ray of 89.4 keV. The coupling is eQVzz, for the excited level's tabulated quadrupole moment Q of +231 mb (Stone, IAEA, INDC(NDS)-0833, 2021).", "The isomer shift is against Ru metal, from the density at the nucleus by a straight line that is fitted to the measured shifts of 11 sites. Four of those are complex ions, which we calculated in salts of our own choice. We haven't compared this nucleus's calculated couplings with measured ones."], "structure": {"cell": {"a": 4.184, "c": 4.16}, "sites": [["Y", "1a", 0, 0, 0], ["Ru", "2e", 0, 0.5, 0.5], ["Rh", "1c", 0.5, 0.5, 0], ["B", "1d", 0.5, 0.5, 0.5]], "relaxed_in": "r²SCAN", "starting_structure": "a calculated one from the Alexandria database"}, "values": {"sites": {"Ru": {"isomer_shift_mm_per_s": -0.27, "quadrupole_coupling_mm_per_s": -0.79, "Vzz_1e21_V_per_m2": -10.2, "asymmetry": 0.29, "Vzz_axis": "at right angles to c (towards a neighbouring B)"}}}, "ground_state": {"method": "r²SCAN", "program": "dft", "energy_above_hull_meV_per_atom": 73, "magnetic_order": "none"}, "notes_on_the_results": {"notes": ["By Löwdin's projections, Ru's d orbitals hold 7.31 electrons, and dxy + dx²−y² − (dxz + dyz)/2 − dz² is +0.29, with z along the axis of Vzz. These counts move charge from anions to cations, so they compare only between sites with like neighbours, and to about 0.03 electron. A positive imbalance makes Vzz more positive, but uneven p orbitals, which aren't counted, often outweigh it."]}, "run_times": {"this_property": ["r²SCAN single point with electric field gradients, 2 runs (5 atoms): 15 s (5,200 k-points) and 21 s (2,420 k-points) on 4 vCPUs.", "r²SCAN single point (5 atoms, 1,152 k-points): 17 s on 4 vCPUs (Intel Xeon).", "Together these used 3.5 vCPU-minutes."]}}